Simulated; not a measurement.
{"formula": "Cd4AsTe2I", "space_group": "I-42m", "property": "electric field gradients and quadrupole couplings", "method": {"name": "r²SCAN+rVV10", "program": "dft", "known_error": "In our tests on 74 crystals, 83 quadrupole couplings of various elements lay typically 10% from the measured ones, and within 25% four times in five, though small ones can be far off."}, "notes": ["The gradients are for atoms at rest. Vzz is the tensor's principal value of largest size. A coupling is the size of eQVzz/h, for the isotope's tabulated quadrupole moment Q (Stone, IAEA, INDC(NDS)-0833, 2021).", "Spin–orbit coupling is left out, which can move the gradients at and beside Te and I. In our tests it moved some heavy elements' by next to nothing, and Bi's in Bi₂Se₃ by over half.", "The remaining notes are on the crystal's structure and ground state.", "Without spin–orbit coupling, a narrow gap in r²SCAN+rVV10 of a compound of Sb, Te, Hg or Tl can be too wide as well as too narrow.", "With spin–orbit coupling a gap in r²SCAN+rVV10 is usually too narrow, so it needn't be nearer the real one than the gap without."], "caution": "Some of these results are doubtful; see the notes after them.", "structure": {"cell": {"a": 6.471, "c": 12.959}, "sites": [["Cd", "8i", 0.2165, 0.2165, 0.125], ["As", "2a", 0, 0, 0], ["Te", "4d", 0, 0.5, 0.25], ["I", "2b", 0, 0, 0.5]], "relaxed_in": "r²SCAN+rVV10", "starting_structure": "a calculated one from the Alexandria database"}, "values": {"sites": {"Cd": {"Vzz_1e21_V_per_m2": 14.5, "asymmetry": 0.8}, "As": {"Vzz_1e21_V_per_m2": 0.89, "asymmetry": 0.0, "isotope": "75As", "quadrupole_coupling_size_MHz": 6.72, "highest_NQR_line_MHz": 3.36}, "Te": {"Vzz_1e21_V_per_m2": 0.137, "asymmetry": 0.0}, "I": {"Vzz_1e21_V_per_m2": -3.49, "asymmetry": 0.0, "Vzz_axis": "along c", "isotope": "127I", "quadrupole_coupling_size_MHz": 58.1, "highest_NQR_line_MHz": 17.4}}}, "ground_state": {"method": "r²SCAN+rVV10", "program": "dft", "energy_above_hull_meV_per_atom": 15, "magnetic_order": "none"}, "notes_on_the_results": {"notes": ["By Löwdin's projections, I's p orbital along the axis of Vzz holds 1.88 electrons, and the two across it 1.87 each on average. These counts move charge from anions to cations, so they compare only between sites with like neighbours, and to about 0.03 electron. In our tests an imbalance of under 0.2 electron followed the gradient poorly.", "Where the asymmetry is near 1, Vzz's sign and axis say little."]}, "run_times": {"this_property": ["r²SCAN+rVV10 single point with electric field gradients (8 atoms, 147 k-points): 40 s on 4 vCPUs (Intel Xeon).", "r²SCAN+rVV10 single point (8 atoms, 147 k-points): 51 s on 4 vCPUs (Intel Xeon).", "Together these used 6.1 vCPU-minutes."]}}